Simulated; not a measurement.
{"material": "amorphous Ba₀.₆Al₀.₄O₁.₂ on 4H-SiC", "family": "amorphous insulators on GaN and silicon carbide", "design": {"channel": "4H-SiC", "host": "Ba", "guest": "Al", "share": 0.4, "nitrogen": 0}, "what": "one cell of amorphous Ba₀.₆Al₀.₄O₁.₂", "formula": "Al18Ba27O54", "method": "Quenched from the melt with the learned potential PET-MAD, which also gave the vibrations, and relaxed with its cell in r²SCAN (our DFT code). The gap with vibrations is from one snapshot, so its difference from the gap at rest is noisy. A gap is at Γ. It passes over one filled level for every 20 anions, and up to as many empty ones that are spread over fewer than ten atoms. Our DFT code is version 0.2.0, and VASP is version 6.6.1, in our patched build r10. PET-MAD gives forces in two ways, as the gradient of its energy and by a quicker direct prediction, which needn't agree with it. This cell was quenched with the gradient, and the glasses in the method's own check against measurements with the direct forces. The optical permittivity is from r²SCAN in VASP.", "check_against_measurements": {"summary": "Barriers for holes were compared with 18 photoemission values from three groups, mostly of simple oxides on GaN. A change of insulator within one group's values was 0.63 eV off, against 1.03 eV for predicting no change, but among the metal oxides alone it was hardly better than predicting no change. Barriers for electrons failed the same check (1.6 eV off, no better than no change), and oxynitrides, the interface's own dipole and the other properties are unchecked.", "properties": {"barrier for holes": {"bar": "missed, with an error in a change of 0.63 eV, where 0.5 was allowed and predicting no change gives 1.03", "least_change_taken_as_resolved": "0.65 eV"}}, "failed": {"barrier for electrons": "an error in a change of 1.63 eV, against a bar of 0.50 and 1.60 for predicting no change"}}, "known_limit": "Against 12 measured cases on GaN and SiC, ten of this method's conduction edges were within about 0.8 eV, as often high as low. MgO's was about 3 eV too low, and that of an oxide of Al and Ti 1.5 eV too high. So a change in the barrier for electrons between insulators was no better than predicting none.", "caveats": ["By our own rule, a cell is partly crystallised if its cations' strongest Bragg peak is over half a perfect crystal's. Glassy ones have 0.15 to 0.4 of it, and some lie between.", "The hybrid's gaps of these glasses can miss those of real films by about 2 eV either way. Silica's is 9.9 eV against a measured 8.9 (Afanas'ev and Stesmans, 2000), and MgO's barriers on GaN are 2.3 eV for holes and 0.1 for electrons, against a measured 1.2 and 2.8 (Supardan and colleagues, 2019)."], "quench_ps": 13.8, "partly_crystallised": false, "density_g_cm3": 4.552, "optical_permittivity_zz": 3.09, "gap_ev": {"r2scan": 3.294, "hse06": 4.235, "dielectric_dependent_pbe0": 5.584, "dielectric_dependent_pbe0_with_vibrations": 5.293}, "cations": {"Al": {"anions_around": 4.0, "median_bond_angstrom": 1.769}, "Ba": {"anions_around": 5.593, "median_bond_angstrom": 2.704}}, "largest_force_left_ev_angstrom": 0.043, "structure_from_learned_potential": {"lattice_angstrom": [[12.344, 0.0, 0.0], [0.0, 12.344, 0.0], [0.0, 0.0, 12.344]], "sites_fractional": [["Ba", 0.2822, 0.333, 0.784], ["Ba", 0.2637, 0.2032, 0.0691], ["O", 0.9381, 0.9709, 0.1196], ["Al", 0.879, 0.3006, 0.3267], ["Al", 0.4564, 0.1354, 0.9136], ["O", 0.835, 0.3385, 0.6127], ["Ba", 0.1516, 0.0444, 0.7655], ["Al", 0.0743, 0.3627, 0.2762], ["O", 0.3657, 0.0265, 0.4906], ["O", 0.9658, 0.7572, 0.7604], ["Ba", 0.7711, 0.1453, 0.7823], ["O", 0.9232, 0.0034, 0.6097], ["Ba", 0.0887, 0.7002, 0.2971], ["Al", 0.272, 0.9278, 0.2352], ["O", 0.5083, 0.1714, 0.2059], ["O", 0.044, 0.5519, 0.6383], ["O", 0.8917, 0.7102, 0.3888], ["Ba", 0.8217, 0.8, 0.1805], ["O", 0.1951, 0.0134, 0.1513], ["O", 0.5717, 0.1121, 0.8347], ["Al", 0.0544, 0.6405, 0.7572], ["Ba", 0.4833, 0.0323, 0.661], ["Ba", 0.378, 0.6842, 0.8156], ["O", 0.3275, 0.5798, 0.1399], ["O", 0.8361, 0.8394, 0.952], ["O", 0.277, 0.406, 0.9878], ["O", 0.1599, 0.116, 0.4383], ["O", 0.4031, 0.9812, 0.2478], ["Al", 0.4937, 0.0387, 0.1525], ["O", 0.6437, 0.3449, 0.1085], ["Ba", 0.6016, 0.3885, 0.8732], ["O", 0.4618, 0.66, 0.39], ["Al", 0.8848, 0.9753, 0.9909], ["O", 0.1841, 0.9309, 0.5935], ["Al", 0.7615, 0.7492, 0.4364], ["Ba", 0.3126, 0.5091, 0.3399], ["Ba", 0.8071, 0.2389, 0.0721], ["Ba", 0.6483, 0.7317, 0.6956], ["O", 0.4261, 0.3814, 0.1757], ["Al", 0.1838, 0.5777, 0.5996], ["O", 0.3342, 0.1374, 0.8388], ["O", 0.7821, 0.8299, 0.5508], ["Ba", 0.8437, 0.6292, 0.962], ["Ba", 0.9597, 0.3788, 0.7727], ["Al", 0.3795, 0.466, 0.0667], ["Ba", 0.3433, 0.186, 0.359], ["O", 0.0163, 0.5607, 0.8662], ["O", 0.2909, 0.4798, 0.6035], ["O", 0.444, 0.0403, 0.0198], ["O", 0.6823, 0.632, 0.4774], ["O", 0.6145, 0.9645, 0.1573], ["O", 0.2075, 0.9052, 0.3635], ["O", 0.6962, 0.8295, 0.3417], ["O", 0.8432, 0.1664, 0.3518], ["O", 0.1118, 0.498, 0.2624], ["O", 0.4902, 0.5203, 0.9947], ["Ba", 0.1103, 0.8567, 0.0272], ["Al", 0.8928, 0.8666, 0.818], ["O", 0.1018, 0.2326, 0.7337], ["O", 0.2795, 0.797, 0.1773], ["Ba", 0.3475, 0.7874, 0.5325], ["O", 0.1825, 0.2745, 0.2492], ["O", 0.9785, 0.9687, 0.8773], ["O", 0.4882, 0.6053, 0.6165], ["Ba", 0.6313, 0.488, 0.2477], ["Ba", 0.0003, 0.1891, 0.5489], ["Ba", 0.0139, 0.8236, 0.5545], ["O", 0.7747, 0.9134, 0.7518], ["Ba", 0.5196, 0.7904, 0.241], ["Ba", 0.6856, 0.0347, 0.351], ["O", 0.2413, 0.7064, 0.9695], ["O", 0.8003, 0.3242, 0.8892], ["O", 0.7827, 0.0654, 0.9665], ["O", 0.6626, 0.6512, 0.1163], ["O", 0.6376, 0.6539, 0.8859], ["O", 0.69, 0.0554, 0.5767], ["O", 0.7724, 0.3882, 0.3573], ["Al", 0.2262, 0.9979, 0.476], ["Al", 0.5182, 0.2847, 0.1199], ["O", 0.1927, 0.6468, 0.4772], ["O", 0.191, 0.6701, 0.7138], ["Ba", 0.896, 0.5091, 0.4871], ["O", 0.9933, 0.7009, 0.1084], ["Al", 0.5443, 0.5946, 0.4824], ["O", 0.4679, 0.2584, 0.9881], ["Al", 0.7891, 0.9578, 0.6128], ["Al", 0.4358, 0.469, 0.6049], ["Ba", 0.1225, 0.5375, 0.0458], ["Al", 0.3308, 0.7089, 0.0777], ["O", 0.4741, 0.8376, 0.7109], ["O", 0.4642, 0.7402, 0.0307], ["O", 0.478, 0.3749, 0.6986], ["O", 0.506, 0.4523, 0.4742], ["Al", 0.5679, 0.6405, 0.0091], ["Ba", 0.6749, 0.2943, 0.5244], ["O", 0.9985, 0.3435, 0.4003], ["Ba", 0.0409, 0.09, 0.2652], ["Ba", 0.6187, 0.9231, 0.9444], ["O", 0.9569, 0.312, 0.2026]]}, "structure_after_r2scan": {"lattice_angstrom": [[11.615, -0.313, 0.087], [-0.313, 12.398, -0.081], [0.087, -0.081, 12.822]], "sites_fractional": [["Ba", 0.2848, 0.3302, 0.7974], ["Ba", 0.2418, 0.2011, 0.0649], ["O", 0.95, 0.9973, 0.1036], ["Al", 0.8555, 0.2868, 0.3366], ["Al", 0.45, 0.1313, 0.917], ["O", 0.8255, 0.341, 0.6163], ["Ba", 0.1441, 0.0482, 0.746], ["Al", 0.0575, 0.36, 0.2735], ["O", 0.4099, 0.0565, 0.4733], ["O", 0.9628, 0.7623, 0.7586], ["Ba", 0.7746, 0.1476, 0.7787], ["O", 0.9391, 0.0022, 0.6192], ["Ba", 0.0957, 0.7008, 0.2937], ["Al", 0.2891, 0.929, 0.2437], ["O", 0.5306, 0.1765, 0.1835], ["O", 0.027, 0.5592, 0.6424], ["O", 0.9082, 0.723, 0.3959], ["Ba", 0.8177, 0.8319, 0.1791], ["O", 0.2069, 0.0205, 0.1794], ["O", 0.5614, 0.1129, 0.8274], ["Al", 0.0501, 0.649, 0.7553], ["Ba", 0.4721, 0.0174, 0.6685], ["Ba", 0.3742, 0.6742, 0.8201], ["O", 0.32, 0.5819, 0.1414], ["O", 0.8373, 0.8457, 0.9505], ["O", 0.2537, 0.4022, 0.9985], ["O", 0.1728, 0.1057, 0.4389], ["O", 0.4314, 0.9827, 0.2477], ["Al", 0.5156, 0.0383, 0.1428], ["O", 0.6474, 0.3669, 0.094], ["Ba", 0.6094, 0.3951, 0.8746], ["O", 0.4663, 0.6445, 0.3795], ["Al", 0.8902, 0.9846, 0.9817], ["O", 0.2342, 0.9371, 0.591], ["Al", 0.768, 0.7524, 0.4376], ["Ba", 0.3021, 0.4984, 0.3368], ["Ba", 0.7904, 0.2236, 0.0722], ["Ba", 0.6607, 0.7161, 0.6953], ["O", 0.4178, 0.3776, 0.1693], ["Al", 0.1758, 0.5758, 0.6023], ["O", 0.3128, 0.1309, 0.859], ["O", 0.7855, 0.8285, 0.5532], ["Ba", 0.8455, 0.641, 0.9705], ["Ba", 0.9583, 0.3871, 0.7692], ["Al", 0.3664, 0.4652, 0.0706], ["Ba", 0.3538, 0.1923, 0.3323], ["O", 0.0193, 0.571, 0.8635], ["O", 0.2764, 0.4761, 0.6232], ["O", 0.4517, 0.0369, 0.019], ["O", 0.6913, 0.6262, 0.4726], ["O", 0.636, 0.959, 0.1439], ["O", 0.2426, 0.897, 0.3735], ["O", 0.6953, 0.8293, 0.3501], ["O", 0.8243, 0.1531, 0.3687], ["O", 0.0918, 0.4966, 0.2576], ["O", 0.4784, 0.5186, 0.9915], ["Ba", 0.1233, 0.8724, 0.0318], ["Al", 0.8948, 0.8697, 0.819], ["O", 0.0987, 0.24, 0.7263], ["O", 0.2863, 0.8035, 0.1738], ["Ba", 0.3568, 0.772, 0.5349], ["O", 0.1725, 0.2766, 0.2497], ["O", 0.9906, 0.9728, 0.8738], ["O", 0.4863, 0.6048, 0.6043], ["Ba", 0.6405, 0.4912, 0.2434], ["Ba", 0.0015, 0.1941, 0.5454], ["Ba", 0.0297, 0.8249, 0.5561], ["O", 0.7734, 0.9094, 0.7524], ["Ba", 0.5215, 0.7825, 0.2346], ["Ba", 0.6431, 0.0261, 0.3828], ["O", 0.234, 0.7048, 0.9743], ["O", 0.8046, 0.3197, 0.8942], ["O", 0.7814, 0.0643, 0.9508], ["O", 0.6654, 0.6524, 0.1118], ["O", 0.641, 0.6452, 0.8862], ["O", 0.6892, 0.0458, 0.589], ["O", 0.749, 0.3755, 0.3684], ["Al", 0.2631, 0.0034, 0.4725], ["Al", 0.5187, 0.2925, 0.1075], ["O", 0.1907, 0.6313, 0.4784], ["O", 0.1925, 0.6818, 0.7018], ["Ba", 0.8938, 0.5068, 0.4818], ["O", 0.9934, 0.7209, 0.1158], ["Al", 0.5441, 0.5847, 0.4752], ["O", 0.4624, 0.2587, 0.9835], ["Al", 0.7939, 0.9537, 0.6194], ["Al", 0.4274, 0.4672, 0.6059], ["Ba", 0.1031, 0.5403, 0.0478], ["Al", 0.3281, 0.7091, 0.0772], ["O", 0.4828, 0.824, 0.7239], ["O", 0.4685, 0.7403, 0.027], ["O", 0.4831, 0.3812, 0.695], ["O", 0.4894, 0.4442, 0.4758], ["Al", 0.5677, 0.6372, 0.0073], ["Ba", 0.6478, 0.2904, 0.5389], ["O", 0.9886, 0.3374, 0.3988], ["Ba", 0.0324, 0.0928, 0.2759], ["Ba", 0.6113, 0.9136, 0.9295], ["O", 0.9314, 0.2992, 0.2121]]}, "run_times": ["r²SCAN and HSE06 on the channel's crystal in our DFT code (8 atoms): 8 s on 16 vCPUs (Intel Xeon).", "melt and quench of the insulator on the channel with PET-MAD, 10 runs (279 atoms): 486 to 1,387 s each on 16 vCPUs (AMD EPYC, Intel Xeon).", "r²SCAN relaxation of the stack in our DFT code, 10 runs (375 atoms): 350 to 1,085 s each on 16 vCPUs (Intel Xeon).", "melt, quench and vibrations of the glass with PET-MAD, on its energy's gradient, 6 runs (99 atoms): 3,302 to 3,413 s each on 4 vCPUs (AMD EPYC).", "r²SCAN relaxation of the glass in our DFT code, 6 runs (99 atoms): 122 to 548 s each on 16 vCPUs (AMD EPYC).", "levels of the glass in our DFT code, once with HSE06 and twice with dielectric-dependent PBE0, 6 runs (99 atoms): 200 to 406 s each on 16 vCPUs (AMD EPYC)."]}